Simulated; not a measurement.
{"formula": "Nd2Mo2O7", "space_group": "I4_1/a", "property": "shifts of the vibrations at Γ with pressure", "method": {"name": "harmonic modes at Γ, from force constants by displacements in r²SCAN+U, in cells with 2% less and more volume, with the shape and atoms relaxed, in the same magnetic order", "program": "Our DFT code, with our own scripts for the modes and their slopes", "known_error": "We haven't tested a magnet's slopes against measurement, but in 14 insulators without moments, half of 62 measured slopes, all under 10 cm⁻¹ per GPa, were met within 0.4."}, "notes": ["A Grüneisen parameter is −d ln ν/d ln V, and a slope is that times the frequency over the bulk modulus, both at zero pressure and 0 K.", "Under 50 cm⁻¹ neither a Grüneisen parameter nor a slope counts as a value, since a small error in the forces can change them much.", "In our tests, two codes' Grüneisen parameters differed by up to 0.15 for lines above 170 cm⁻¹, and mostly by up to 0.4 for those from 90 to 150, and none under 90 was compared. For a line near 90 cm⁻¹ that pressure softens fast, they were −5.9 and −4.4.", "Polar modes are taken at their transverse frequencies.", "Our tests of these vibrations against measurement had no crystal with a partly filled 4f shell in the core.", "The remaining notes are on the crystal's structure and ground state.", "Nd is calculated as trivalent, with its 4f electrons held in the core, so their moment and levels are left out. Its PAW file is pslibrary's, regenerated with an added f projector that was set by agreement with VASP.", "The gap in r²SCAN+U may be too narrow, but a U on Mo or W can also open a gap in a crystal that is really a metal.", "r²SCAN+U can choose the wrong magnetic order, or give one to a crystal that really has none.", "With a U, an order of the d orbitals can distort a crystal far more than it really does."], "structure": {"origin_choice": 2, "cell": {"a": 7.445, "c": 10.508}, "sites": [["Nd", "8c", 0, 0, 0], ["Mo", "8d", 0, 0, 0.5], ["O", "4a", 0, 0.25, 0.125], ["O", "8e", 0, 0.25, 0.4189], ["O", "16f", 0.2063, 0.0412, 0.6318]], "relaxed_in": "r²SCAN+U (U = 2.7 eV on Mo)", "starting_structure": "a calculated one from the Materials Project"}, "values": {"highest_mode_slope_cm-1_per_GPa": 4.3, "highest_mode_gruneisen_parameter": 1.18, "least_gruneisen_parameter_of_modes_from_50_cm-1": 0.48, "modes": [{"frequency_cm-1": 49, "symmetry": "Eu", "allowed_in": "infrared", "gruneisen_parameter": null, "slope_cm-1_per_GPa": null, "kinetic_energy_and_motion": "Nd 97%"}, {"frequency_cm-1": 53, "symmetry": "Bu", "allowed_in": "neither Raman nor infrared", "gruneisen_parameter": 8.5, "slope_cm-1_per_GPa": 2.4, "kinetic_energy_and_motion": "Nd 99%"}, {"frequency_cm-1": 85, "symmetry": "Bu", "allowed_in": "neither Raman nor infrared", "gruneisen_parameter": 3.3, "slope_cm-1_per_GPa": 1.5, "kinetic_energy_and_motion": "Nd 84%"}, {"frequency_cm-1": 86, "symmetry": "Au", "allowed_in": "infrared", "gruneisen_parameter": 3.6, "slope_cm-1_per_GPa": 1.6, "kinetic_energy_and_motion": "Nd 85%"}, {"frequency_cm-1": 108, "symmetry": "Eu", "allowed_in": "infrared", "gruneisen_parameter": 3.9, "slope_cm-1_per_GPa": 2.2, "kinetic_energy_and_motion": "Nd 49%, Mo 39%"}, {"frequency_cm-1": 110, "symmetry": "Au", "allowed_in": "infrared", "gruneisen_parameter": 3.8, "slope_cm-1_per_GPa": 2.2, "kinetic_energy_and_motion": "Nd 46%, Mo 41%"}, {"frequency_cm-1": 135, "symmetry": "Eu", "allowed_in": "infrared", "gruneisen_parameter": 1.1, "slope_cm-1_per_GPa": 0.8, "kinetic_energy_and_motion": "Nd 69%, Mo 21%"}, {"frequency_cm-1": 137, "symmetry": "Au", "allowed_in": "infrared", "gruneisen_parameter": 0.5, "slope_cm-1_per_GPa": 0.4, "kinetic_energy_and_motion": "Nd 85%"}, {"frequency_cm-1": 156, "symmetry": "Eu", "allowed_in": "infrared", "gruneisen_parameter": 1.6, "slope_cm-1_per_GPa": 1.3, "kinetic_energy_and_motion": "Mo 74%, Nd 16%"}, {"frequency_cm-1": 163, "symmetry": "Bu", "allowed_in": "neither Raman nor infrared", "gruneisen_parameter": 1.4, "slope_cm-1_per_GPa": 1.2, "kinetic_energy_and_motion": "Mo 80%, O 20%"}, {"frequency_cm-1": 193, "symmetry": "Au", "allowed_in": "infrared", "gruneisen_parameter": 1.4, "slope_cm-1_per_GPa": 1.4, "kinetic_energy_and_motion": "O 50%, Mo 44%"}, {"frequency_cm-1": 217, "symmetry": "Bu", "allowed_in": "neither Raman nor infrared", "gruneisen_parameter": 1.34, "slope_cm-1_per_GPa": 1.5, "kinetic_energy_and_motion": "Mo 52%, O 37%"}, {"frequency_cm-1": 230, "symmetry": "Eu", "allowed_in": "infrared", "gruneisen_parameter": 1.59, "slope_cm-1_per_GPa": 1.9, "kinetic_energy_and_motion": "Mo 58%, O 38%"}, {"frequency_cm-1": 233, "symmetry": "Eg", "allowed_in": "Raman", "gruneisen_parameter": 1.75, "slope_cm-1_per_GPa": 2.1, "kinetic_energy_and_motion": "O 100%"}, {"frequency_cm-1": 242, "symmetry": "Au", "allowed_in": "infrared", "gruneisen_parameter": 1.31, "slope_cm-1_per_GPa": 1.7, "kinetic_energy_and_motion": "Mo 63%, O 26%"}, {"frequency_cm-1": 250, "symmetry": "Bu", "allowed_in": "neither Raman nor infrared", "gruneisen_parameter": 2.51, "slope_cm-1_per_GPa": 3.3, "kinetic_energy_and_motion": "Nd 50%, Mo 31%, O 20%"}, {"frequency_cm-1": 259, "symmetry": "Ag", "allowed_in": "Raman", "gruneisen_parameter": 1.64, "slope_cm-1_per_GPa": 2.2, "kinetic_energy_and_motion": "O 100%"}, {"frequency_cm-1": 281, "symmetry": "Eu", "allowed_in": "infrared", "gruneisen_parameter": 1.18, "slope_cm-1_per_GPa": 1.7, "kinetic_energy_and_motion": "O 91%"}, {"frequency_cm-1": 297, "symmetry": "Bg", "allowed_in": "Raman", "gruneisen_parameter": 1.92, "slope_cm-1_per_GPa": 3.0, "kinetic_energy_and_motion": "O 100%"}, {"frequency_cm-1": 297, "symmetry": "Au", "allowed_in": "infrared", "gruneisen_parameter": 0.84, "slope_cm-1_per_GPa": 1.3, "kinetic_energy_and_motion": "O 88%"}, {"frequency_cm-1": 298, "symmetry": "Bu", "allowed_in": "neither Raman nor infrared", "gruneisen_parameter": 1.18, "slope_cm-1_per_GPa": 1.8, "kinetic_energy_and_motion": "Mo 56%, Nd 42%"}, {"frequency_cm-1": 305, "symmetry": "Eu", "allowed_in": "infrared", "gruneisen_parameter": 1.16, "slope_cm-1_per_GPa": 1.9, "kinetic_energy_and_motion": "O 72%, Mo 25%"}, {"frequency_cm-1": 314, "symmetry": "Ag", "allowed_in": "Raman", "gruneisen_parameter": 1.87, "slope_cm-1_per_GPa": 3.1, "kinetic_energy_and_motion": "O 100%"}, {"frequency_cm-1": 318, "symmetry": "Eg", "allowed_in": "Raman", "gruneisen_parameter": 1.52, "slope_cm-1_per_GPa": 2.5, "kinetic_energy_and_motion": "O 100%"}, {"frequency_cm-1": 324, "symmetry": "Bu", "allowed_in": "neither Raman nor infrared", "gruneisen_parameter": 1.28, "slope_cm-1_per_GPa": 2.2, "kinetic_energy_and_motion": "O 82%"}, {"frequency_cm-1": 357, "symmetry": "Bg", "allowed_in": "Raman", "gruneisen_parameter": 1.52, "slope_cm-1_per_GPa": 2.8, "kinetic_energy_and_motion": "O 100%"}, {"frequency_cm-1": 363, "symmetry": "Au", "allowed_in": "infrared", "gruneisen_parameter": 1.75, "slope_cm-1_per_GPa": 3.3, "kinetic_energy_and_motion": "O 51%, Mo 40%; stretches Mo–O"}, {"frequency_cm-1": 386, "symmetry": "Eu", "allowed_in": "infrared", "gruneisen_parameter": 1.88, "slope_cm-1_per_GPa": 3.8, "kinetic_energy_and_motion": "O 73%, Mo 20%"}, {"frequency_cm-1": 393, "symmetry": "Bu", "allowed_in": "neither Raman nor infrared", "gruneisen_parameter": 0.48, "slope_cm-1_per_GPa": 1.0, "kinetic_energy_and_motion": "O 78%, Mo 17%"}, {"frequency_cm-1": 399, "symmetry": "Bg", "allowed_in": "Raman", "gruneisen_parameter": 1.35, "slope_cm-1_per_GPa": 2.8, "kinetic_energy_and_motion": "O 100%"}, {"frequency_cm-1": 408, "symmetry": "Eg", "allowed_in": "Raman", "gruneisen_parameter": 1.28, "slope_cm-1_per_GPa": 2.7, "kinetic_energy_and_motion": "O 100%"}, {"frequency_cm-1": 421, "symmetry": "Au", "allowed_in": "infrared", "gruneisen_parameter": 1.77, "slope_cm-1_per_GPa": 3.9, "kinetic_energy_and_motion": "O 86%"}, {"frequency_cm-1": 422, "symmetry": "Bu", "allowed_in": "neither Raman nor infrared", "gruneisen_parameter": 1.25, "slope_cm-1_per_GPa": 2.8, "kinetic_energy_and_motion": "O 63%, Mo 35%; stretches Mo–O"}, {"frequency_cm-1": 428, "symmetry": "Eu", "allowed_in": "infrared", "gruneisen_parameter": 1.9, "slope_cm-1_per_GPa": 4.2, "kinetic_energy_and_motion": "O 88%; stretches Mo–O"}, {"frequency_cm-1": 442, "symmetry": "Au", "allowed_in": "infrared", "gruneisen_parameter": 1.42, "slope_cm-1_per_GPa": 3.3, "kinetic_energy_and_motion": "O 66%, Mo 34%; stretches Mo–O"}, {"frequency_cm-1": 490, "symmetry": "Ag", "allowed_in": "Raman", "gruneisen_parameter": 1.22, "slope_cm-1_per_GPa": 3.1, "kinetic_energy_and_motion": "O 100%"}, {"frequency_cm-1": 499, "symmetry": "Eu", "allowed_in": "infrared", "gruneisen_parameter": 1.56, "slope_cm-1_per_GPa": 4.1, "kinetic_energy_and_motion": "O 89%; stretches Mo–O"}, {"frequency_cm-1": 508, "symmetry": "Au", "allowed_in": "infrared", "gruneisen_parameter": 1.57, "slope_cm-1_per_GPa": 4.2, "kinetic_energy_and_motion": "O 89%; stretches Mo–O"}, {"frequency_cm-1": 527, "symmetry": "Eg", "allowed_in": "Raman", "gruneisen_parameter": 1.74, "slope_cm-1_per_GPa": 4.8, "kinetic_energy_and_motion": "O 100%; stretches Mo–O"}, {"frequency_cm-1": 558, "symmetry": "Bu", "allowed_in": "neither Raman nor infrared", "gruneisen_parameter": 1.87, "slope_cm-1_per_GPa": 5.5, "kinetic_energy_and_motion": "O 97%; stretches Mo–O"}, {"frequency_cm-1": 559, "symmetry": "Bg", "allowed_in": "Raman", "gruneisen_parameter": 1.31, "slope_cm-1_per_GPa": 3.8, "kinetic_energy_and_motion": "O 100%"}, {"frequency_cm-1": 562, "symmetry": "Eu", "allowed_in": "infrared", "gruneisen_parameter": 1.81, "slope_cm-1_per_GPa": 5.3, "kinetic_energy_and_motion": "O 97%; stretches Mo–O"}, {"frequency_cm-1": 562, "symmetry": "Eg", "allowed_in": "Raman", "gruneisen_parameter": 1.3, "slope_cm-1_per_GPa": 3.8, "kinetic_energy_and_motion": "O 100%"}, {"frequency_cm-1": 575, "symmetry": "Ag", "allowed_in": "Raman", "gruneisen_parameter": 1.5, "slope_cm-1_per_GPa": 4.5, "kinetic_energy_and_motion": "O 100%; stretches Mo–O"}, {"frequency_cm-1": 697, "symmetry": "Bg", "allowed_in": "Raman", "gruneisen_parameter": 1.22, "slope_cm-1_per_GPa": 4.5, "kinetic_energy_and_motion": "O 100%; stretches Mo–O"}, {"frequency_cm-1": 699, "symmetry": "Eg", "allowed_in": "Raman", "gruneisen_parameter": 1.18, "slope_cm-1_per_GPa": 4.3, "kinetic_energy_and_motion": "O 100%; stretches Mo–O"}], "bulk_modulus_GPa": 191, "percent_change_of_axes_for_1_percent_of_volume": {"a": 0.33, "c": 0.34}}, "ground_state": {"method": "r²SCAN+U", "program": "our DFT code", "energy_above_hull_meV_per_atom": 0, "magnetic_order_without_4f_moments": "ferromagnetic"}, "notes_on_the_results": {"notes": ["A separate calculation of its harmonic spectrum, by frozen waves, found no imaginary mode at its own wavevectors.", "The remaining notes are on the crystal's structure and ground state.", "The crystal's relaxation began in space group Fd-3m with 22 atoms in the primitive cell, and didn't keep that symmetry.", "The gap depends on the magnetic order: on the k-points of the final runs in r²SCAN+U, an order with opposed spins at +15.4 meV per Mo has a gap about 0.3 eV wider than the given order's."]}, "run_times": {"this_property": ["Our DFT code, r²SCAN+U relaxation in a fixed cell, 5 runs (22 atoms, 5×5×5 k-mesh, spin-polarised): from 14 s (1 step) to 35 s (5 steps) on 16 vCPUs (AMD EPYC), summing to 2.1 min.", "Our DFT code, r²SCAN+U finite-difference Γ-point phonons with their ground state, 4 runs (22 atoms, spin-polarised): from 16 min (75 k-points) to 63 min (300 k-points) on 16 vCPUs, summing to 2.7 h.", "Together these used 44 vCPU-hours."]}}